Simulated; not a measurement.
{"formula": "Hf3RuZn2", "space_group": "P4/mmm", "property": "relaxed structure and formation energy", "method": {"name": "r²SCAN", "program": "dft", "known_error": "On alloys and other crystals with few anions or none in our tests, it missed measured formation enthalpies by 0.05 eV per atom and volumes by 1.5% on average. Its competing phases and elements may have used any of our builds. Put on one zero, their energies agreed within 0.13 meV per atom in nine of ten, but about one magnetic run in fifty ended in another state."}, "notes": ["A learned potential took the relaxation's first steps, and DFT finished it. No distortion of lower symmetry was looked for, except any that an order of spins or orbitals brings, so the crystal may be unstable against one.", "The values with spin–orbit coupling rest on a further run, with no atom moved. All the others leave it out.", "The hull is built from a list of measured and predicted phases of these elements, in the same method. Most of those were relaxed by a learned potential and then loosely by DFT, which in a few left the potential's cell as it was.", "In our tests the cohesive energies of 22 transition metals missed by 0.4 eV per atom on average, and a compound carries its elements' errors in proportion.", "The states at the Fermi level are averaged over about 0.1 eV.", "A label such as Hf1 counts that element's sites, in the structure's order.", "The formation energy is relative to hcp Hf, hcp Ru and hcp Zn.", "Our list of phases has no other structure of this formula, so none was compared."], "values": {"formation_energy_eV_per_atom": -0.429, "energy_above_hull_meV_per_atom": 23, "cohesive_energy_eV_per_atom": 5.15, "band_gap_eV": 0.0, "states_at_fermi_level_per_eV_per_atom": 0.22, "unenhanced_sommerfeld_coefficient_mJ_per_K2_per_mol_of_atoms": 0.51, "density_g_per_cm3": 12.21, "volume_Å3_per_atom": 17.39, "magnetic_order": "none", "formation_energy_with_spin_orbit_eV_per_atom": -0.433, "band_gap_with_spin_orbit_eV": 0.0, "states_at_fermi_level_with_spin_orbit_per_eV_per_atom": 0.2, "dimensions_of_bonding": 3, "is_polar": false, "nearest_neighbours_Å": {"Hf–Ru": 2.8, "Hf–Zn": 2.83}, "neighbours": {"Hf1": "8 Zn at 2.83 Å and 6 Hf (4 at 3.25 and 2 at 3.34 Å)", "Hf2": "4 Ru at 2.80 Å, 4 Zn at 2.85 Å and 6 Hf (1 at 3.20, 4 at 3.25 and 1 at 3.34 Å)", "Ru": "8 Hf at 2.80 Å, 4 Ru at 3.25 Å and 2 Zn at 3.29 Å", "Zn": "8 Hf (4 at 2.83 and 4 at 2.85 Å), 5 Zn (4 at 3.25 and 1 at 3.30 Å) and 1 Ru at 3.29 Å"}, "lowest_mixture_of_other_formulas": [{"formula": "Hf6Zn7", "space_group": "R-3m", "share_of_atoms": 0.542, "formation_energy_eV_per_atom": -0.256, "structure_is_from": "OQMD"}, {"formula": "HfRu", "space_group": "Pm-3m", "share_of_atoms": 0.333, "formation_energy_eV_per_atom": -0.864, "structure_is_from": "the Materials Project"}, {"formula": "Hf2Zn", "space_group": "I4/mmm", "share_of_atoms": 0.125, "formation_energy_eV_per_atom": -0.202, "structure_is_from": "the Materials Project"}], "energy_above_that_mixture_meV_per_atom": 23}, "structure": {"cell": {"a": 3.25, "c": 9.874}, "sites": [["Hf", "1a", 0, 0, 0], ["Hf", "2g", 0, 0, 0.338], ["Ru", "1d", 0.5, 0.5, 0.5], ["Zn", "2h", 0.5, 0.5, 0.1672]], "relaxed_in": "r²SCAN", "before_relaxation": {"source": "a calculated one from the Alexandria database", "space_group": "P4/mmm", "cell": {"a": 3.277, "c": 9.895}, "sites": [["Hf", "1a", 0, 0, 0], ["Hf", "2g", 0, 0, 0.339], ["Ru", "1d", 0.5, 0.5, 0.5], ["Zn", "2h", 0.5, 0.5, 0.1672]]}}, "notes_on_the_results": {"notes": ["No lower state came from starting with parallel or opposed spins.", "It has no gap, as the valence and conduction bands overlap, by at least 0.46 eV.", "With spin–orbit coupling it has no gap, as the valence and conduction bands overlap by at least 0.37 eV. Without it there is none, as they overlap by at least 0.46 eV. The two overlaps come from different k-points, so a change in them needn't all be the coupling's."]}, "run_times": {"relaxation_and_ground_state": ["The learned potential PET-MAD, first guess at the structure, which DFT may not use (6 atoms): 11 s on 4 vCPUs (AMD EPYC).", "r²SCAN single point, 11 runs: from 8 s (6 atoms, 384 k-points, light settings) to 31 s (12 atoms, 200 k-points, spin-polarised, light settings) on 4 vCPUs (AMD EPYC), summing to 2.8 min.", "r²SCAN single point (12 atoms, 200 k-points, spin-polarised, light settings): 10 s on 16 vCPUs (AMD EPYC).", "r²SCAN relaxation (6 atoms, 384 k-points, 5 steps): 14 s on 4 vCPUs (AMD EPYC).", "r²SCAN single point with band energies, 3 runs (6 atoms, 432 k-points): from 8 s (bands at 17 k-points) to 20 s (bands at 205 k-points) on 4 vCPUs (AMD EPYC), summing to 39 s.", "r²SCAN single point with band energies (6 atoms, 432 k-points, bands at 626 k-points): 14 s on 16 vCPUs (AMD EPYC).", "r²SCAN single point with density of states (6 atoms, 243 k-points, 1,944-point k-mesh for the density of states): 9 s on 4 vCPUs (AMD EPYC).", "r²SCAN+SOC single point with density of states (6 atoms, 243 k-points, 1,944-point k-mesh for the density of states): 20 s on 16 vCPUs (AMD EPYC).", "r²SCAN+SOC single point with band energies (6 atoms, 243 k-points, bands at 12 k-points): 17 s on 4 vCPUs (AMD EPYC).", "Together these used 29 vCPU-minutes."]}}